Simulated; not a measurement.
{"formula": "LaYTe3", "space_group": "Pnma", "property": "refractive index and optical absorption", "method": {"name": "r²SCAN+rVV10 by independent particles, moved to HSE06's gap, without excitons, local fields, phonons or spin–orbit coupling", "program": "dft", "known_error": "In our test on PbTe, whose gap spin–orbit coupling nearly closes, this method falsely made it a solar cell of 28% efficiency."}, "notes": ["If p, d or f levels of Te form a band edge, spin–orbit coupling mixes them, which can brighten a weak or forbidden transition, though not one that parity forbids, and can shrink the spread between polarisations. r²SCAN+rVV10 misplaces the f levels of La, so the transitions from or to them are unreliable.", "The remaining notes are on the crystal's structure and ground state.", "The ground state's band edges weren't searched for again with spin–orbit coupling, so its gap with that may be too wide. The ground state's two gaps alone don't show whether spin–orbit coupling has inverted the bands.", "With spin–orbit coupling a gap in r²SCAN+rVV10 is usually too narrow, unless the bands are inverted, so it needn't be nearer the real one than the gap without."], "caution": "Some of these results are doubtful; see the notes after them.", "structure": {"cell": {"a": 8.329, "b": 4.468, "c": 17.346}, "sites": [["La", "4c", 0.1356, 0.25, 0.1998], ["Y", "4c", 0.2711, 0.25, 0.9575], ["Te", "4c", 0.0066, 0.25, 0.3947], ["Te", "4c", 0.1555, 0.25, 0.7848], ["Te", "4c", 0.378, 0.25, 0.5614]], "relaxed_in": "r²SCAN+rVV10", "starting_structure": "a calculated one from the Alexandria database"}, "values": {"refractive_index_at_long_wavelengths": 3.19, "electronic_permittivity": 10.2, "refractive_index_at_589_nm": 3.71, "refractive_index_at_589_nm_by_polarisation": {"along a": 3.75, "along b": 3.72, "along c": 3.67}, "birefringence_at_long_wavelengths": 0.054, "birefringence_at_589_nm": 0.08, "abbe_number": null, "onset_of_direct_absorption_at_1_per_μm_eV": 1.14, "onset_above_band_gap_eV": 0.54, "onset_of_direct_absorption_at_10_per_μm_eV": 2.09, "direct_absorption_at_589_nm_per_μm": 10, "efficiency_of_an_ideal_solar_cell_0.5_μm_thick_by_direct_absorption_percent": 12.3}, "ground_state": {"method": "r²SCAN+rVV10", "program": "dft", "energy_above_hull_meV_per_atom": 12, "magnetic_order": "none"}, "notes_on_the_results": {"notes": ["Spin–orbit coupling takes much of HSE06's least direct gap, so this spectrum, which lacks it, may be far from the real one.", "Every transition is moved up by 0.23 eV, which makes the least direct gap 0.69 eV, as in HSE06. The band gap in HSE06 is 0.61 eV, and without phonons nothing is absorbed between the two.", "The transition across r²SCAN+rVV10's least direct gap, at Γ, is forbidden or nearly so: its Kane energy 2|p|²/m is under 0.01 eV. The first transition at that point whose mean Kane energy is 1 eV or more lies 0.99 eV higher.", "Direct absorption that is under 1 per μm, but can still matter in a thick piece, begins at the least direct gap of 0.69 eV.", "Some polarisation reaches 1 per μm at 1.05 eV, and at 1.46 eV all of them do, a spread of 0.41 eV. By axis, it is first reached at 1.18 eV along a, 1.46 eV along b and 1.05 eV along c.", "Up to 8 eV, the mean ε₂, smoothed by 0.1 eV, has a peak of 13 at 4.5 eV.", "Light of 589 nm lies above the direct gap, so the index there is the real part of a complex one, which we haven't tested and which can change fast with the wavelength. The mean index rises by 0.1054 from 656 to 486 nm, for an Abbe number of 25.8, which doesn't count, since the crystal absorbs at or near those wavelengths.", "Sunlight (AM1.5G) offers 62.0 mA/cm² above the band gap of 0.61 eV, of which a film 500 nm thick on a mirror, with no reflection at its front, absorbs 41.1 by direct transitions. With only the radiative loss of a perfect absorber with that gap, a film's efficiency would be 12.3%.", "Spin–orbit coupling, which is left out, narrows the least direct gap by 0.29 eV, and may move the onsets by as much. A solar cell's efficiency could be far from this one.", "The onsets share the error of HSE06's gap. In our tests on 27 semiconductors to which it gave under 1 eV, HSE06 missed the measured gap by 0.2 eV on average.", "The remaining notes are on the crystal's structure and ground state.", "Another structure of this formula, one from Alexandria in space group Cmcm, lies 7 meV per atom below the crystal.", "In r²SCAN+rVV10, a gap as narrow as this crystal's is often half the real one, or less."]}, "run_times": {"this_property": ["HSE06 single point with band energies (20 atoms, 20 k-points, bands at 3 k-points): 36 s on 32 vCPUs (AMD EPYC).", "r²SCAN+rVV10 single point with independent-particle optics (20 atoms, 48 k-points, 12-point k-mesh for the optics, 320 bands, k·p interpolation between the k-points): 67 s on 16 vCPUs (AMD EPYC).", "r²SCAN+rVV10 single point with independent-particle optics (20 atoms, 48 k-points, 1 k-point for the optics, 95 empty bands): 33 s on 16 vCPUs (AMD EPYC).", "Together these used 46 vCPU-minutes."]}}